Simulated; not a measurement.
{"formula": "Sc2Ru5GeB2", "space_group": "P4/mbm", "property": "plasma frequency and Fermi velocity", "method": {"name": "r²SCAN", "program": "The DFT code and BoltzTraP2 26.3.1", "known_error": "In our tests on 28 metals, its plasma frequencies missed the measured ones by 13% in the median and were mostly too high, most of all in the magnets Fe and FeSn, at 1.7 and 2.6 times the measured."}, "notes": ["BoltzTraP2 interpolated the bands from 1380 irreducible k-points. The sums over the Fermi surface are at 300 K, without spin–orbit coupling. The plasma frequency is Drude's, unscreened. All electrons are taken to have one mean free path λ, which isn't calculated. Correlations that make electrons heavier are left out."], "structure": {"cell": {"a": 9.3, "c": 3.011}, "sites": [["Sc", "4g", 0.1742, 0.6742, 0], ["Ru", "2c", 0, 0.5, 0.5], ["Ru", "8j", 0.0708, 0.2132, 0.5], ["Ge", "2a", 0, 0, 0], ["B", "4g", 0.3758, 0.8758, 0]], "relaxed_in": "r²SCAN", "starting_structure": "a calculated one from the Alexandria database"}, "values": {"plasma_frequency_eV": 3.7, "rms_fermi_velocity_1e5_m_per_s": 2.91, "resistivity_times_mean_free_path_1e-16_ohm_m2": 12.4, "lowest_plasma_frequency_eV": 2.6, "highest_plasma_frequency_eV": 5.26, "resistivity_times_mean_free_path_along_best_axis_1e-16_ohm_m2": 7.15, "resistivity_times_mean_free_path_along_worst_axis_1e-16_ohm_m2": 19.5}, "ground_state": {"method": "r²SCAN", "program": "dft", "energy_above_hull_meV_per_atom": 0, "magnetic_order": "none"}, "notes_on_the_results": {"notes": ["The plasma frequency is 2.60 eV in the ab plane and 5.26 along c, with a root mean square of 3.70. On their own k-mesh, these sums have 0.80 states per eV and atom at the Fermi level.", "The resistivity times λ is 19.5 × 10⁻¹⁶ Ω m² in the ab plane and 7.15 along c, with a harmonic mean of 12.4."]}, "run_times": {"this_property": ["r²SCAN single point with band energies, 10 runs (20 atoms, 162 k-points): from 11 s (bands at 96 k-points) to 2.3 min (bands at 690 k-points) on 16 vCPUs, summing to 8.0 min.", "BoltzTraP2, band interpolation and Boltzmann transport, 5 runs (20 atoms): from 5 s (13 bands, 45 irreducible k-points) to 28 s (14 bands, 1,380 irreducible k-points) on 4 vCPUs (AMD EPYC), summing to 53 s.", "Together these used 2.2 vCPU-hours."]}}